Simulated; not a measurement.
{"formula": "YPtSb", "space_group": "F-43m", "property": "point defect", "of": {"defect": "Ge on Sb's site"}, "method": {"name": "r²SCAN supercell at one k-point, searched from several starting structures in PBEsol, corrected for its size, and set against HSE06's band edges", "program": "VASP 6.6.1, with our DFT code for the band edges and the permittivity, and pydefect 0.10.1 for the correction", "known_error": "Twenty-four acceptors' levels were 0.26 eV from measured ones on average, and mostly too deep; formation energies were 0.5 eV off for Schottky and Frenkel pairs, nearly all in halides, and a like calculation of neutral oxygen vacancies was 0.8 eV off."}, "notes": ["This method can miss carriers that trap themselves on low-spin Co in its oxides, so it may miss one on Pt here, and a shallow level may in truth be deep.", "Only the nearest neighbours are listed, so longer bonds may be left out.", "The remaining notes are on the crystal's structure and ground state.", "The ground state's two gaps alone don't show whether spin–orbit coupling has inverted the bands.", "With spin–orbit coupling a gap in r²SCAN is usually too narrow, unless the bands are inverted, so it needn't be nearer the real one than the gap without."], "caution": "The crystal's structure or ground state is in some doubt; see the notes after the results.", "values": {"host_band_gap_eV": 0.79, "stable_charges": [0, -1], "transition_levels": [{"charges": "0/-1", "above_valence_band_eV": 0.01, "below_conduction_band_eV": 0.78, "kind": "shallow acceptor"}], "formation_energy_with_fermi_level_at_valence_band_top_eV": {"0": 0.47, "-1": 0.48}, "formation_energy_with_fermi_level_in_mid_gap_eV": 0.09, "growth_for_these_energies": {"favours_the_defect": "most", "chemical_potentials_from_elements_at_0_K_eV": {"Ge": -0.05, "Sb": -0.43}, "in_equilibrium_with": ["solid YPtGe from the Materials Project"]}}, "structure": {"cell": {"a": 6.585}, "sites": [["Y", "4a", 0, 0, 0], ["Pt", "4c", 0.25, 0.25, 0.25], ["Sb", "4b", 0.5, 0.5, 0.5]], "relaxed_in": "r²SCAN", "starting_structure": "a measured one from the Crystallography Open Database"}, "ground_state": {"method": "r²SCAN", "program": "our DFT code", "energy_above_hull_meV_per_atom": 0, "magnetic_order": "none"}, "notes_on_the_results": {"notes": ["Charges from +1 to −1 were calculated, in a supercell of 48 atoms whose images lie 11.4 Å apart. There, at one mean-value k-point, away from Γ, VASP relaxed six defect structures with PBEsol, and then, with r²SCAN, the best at each charge that the defect held. A relaxation stops, often at its first step in the second functional, once it is predicted to gain under 4 meV more in the first or 8 meV in the second, and that gain is counted. One that runs out of steps may have up to 50 meV left. The size correction (after Kumagai and Oba) uses a static permittivity of 19.3. Across a direct gap of only 0.46 eV that permittivity may be too large, and so the correction too small.", "Aligned by the mean electrostatic potential, HSE06's valence-band top lies 0.14 eV below r²SCAN's, and its conduction-band bottom 0.21 eV above r²SCAN's, whose gap is 0.44 eV with the supercell's settings. These values leave out spin–orbit coupling, which narrows the ground state's gap by 0.21 eV. Unless it is said below, a deep level stays put while those edges move, so its depth changes by that edge's shift.", "The level (0/−1) is shallow: no deeper state of its hole was found by a search that began in PBEsol, and a hydrogen-like model with a calculated band mass of 0.32 free-electron masses binds it by roughly 0.012 eV.", "At a charge of −1, it has 4 Pt at 2.81 Å and 6 Y at 3.24 Å, where Sb had 4 Pt at 2.85 Å and 6 Y at 3.29 Å.", "With the Fermi level less than 0.31 eV below the conduction-band bottom its energy is below zero, so it would form until it had pushed the Fermi level back.", "The remaining notes are on the crystal's structure and ground state.", "Without spin–orbit coupling, a narrow gap in r²SCAN of a compound of Sb, Te, Hg or Tl can be too wide as well as too narrow."]}, "run_times": {"this_property": ["Our DFT code, r²SCAN single point (3 atoms, 5×5×5 k-mesh): 6 s on 4 vCPUs (AMD EPYC).", "Our DFT code, HSE06 single point (3 atoms, 6×6×6 k-mesh): 9 s on 16 vCPUs (AMD EPYC).", "Our DFT code, r²SCAN single point with band energies (3 atoms, 7×7×7 k-mesh, bands at 4 k-points): 5 s on 4 vCPUs (AMD EPYC).", "Our DFT code, r²SCAN DFPT Γ-point phonons, permittivity and Born charges with their ground state (3 atoms, 8×8×8 k-mesh, further k-points of its own for the field's response): 38 s on 4 vCPUs (AMD EPYC).", "pydefect, finite-size charge corrections, 5 runs: 2 to 3 s each on 4 vCPUs (AMD EPYC), summing to 12 s.", "Its runs, timed or not, include those on the perfect crystal, and any on an element, but not those behind its hull of competing phases."]}}